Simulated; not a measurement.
{"formula": "C2H7N4NaO2", "space_group": "Pnma", "property": "surface energy and band edges", "of": {"face": "(1 1 0)", "termination": "2 H (out of H4N4), with H at 0.52 Å, HO (out of NaCHO2) at 0.69 Å, C (out of CHN2) at 0.87 Å, half a plane of H at 1.23 Å, HN2 (out of CHN2) at 1.66 Å, NaCO (out of NaCHO2) at 1.89 Å, H2N4 (out of H4N4) at 2.45 Å and H at 2.92 Å beneath it as cut"}, "method": {"name": "r²SCAN+rVV10 on a slab, with HSE06 for the band edges that are marked so", "program": "dft", "known_error": "In our tests on ten faces, ionisation energies were on average 0.4 eV off in HSE06 and 0.8 in r²SCAN, and up to 1.1 and 1.7 too low (MgO), and seven faces' affinities 0.3 and 0.4 eV off on average, and up to 0.9 and 1.2; the surface energy is untested."}, "notes": ["The band edges are the crystal's own, and leave out the face's states in the gap.", "Layers, chains or molecules can stay where the learned potential left them, with forces under the limit, so the outer atoms' moves are unsure.", "The cut isn't flat, but goes round some atoms.", "The cut breaks 3.5 Na–O (2.40 Å) and 1.7 Na–N (2.51 Å) bonds per nm², besides 6.9 H···N (1.89 to 1.93 Å) hydrogen bonds, for the two new faces together.", "The slab is bare and stoichiometric. A learned potential (PET-OMat) chose its cut and starting positions, from which r²SCAN+rVV10 relaxed it, with its middle held. A reconstruction may have been missed.", "The remaining notes are on the crystal's structure and ground state.", "The gap in r²SCAN+rVV10 is typically 20 to 30% too narrow, by our tests."], "caution": "Some of these results are doubtful; see the notes after them.", "structure": {"cell": {"a": 6.833, "b": 6.748, "c": 12.01}, "sites": [["Na", "4c", 0.1331, 0.25, 0.2241], ["C", "4c", 0.1182, 0.25, 0.518], ["C", "4c", 0.3339, 0.25, 0.5282], ["O", "8d", 0.1263, 0.5098, 0.7796], ["N", "4c", 0.0169, 0.25, 0.4228], ["N", "4c", 0.3163, 0.25, 0.938], ["N", "4c", 0.3284, 0.25, 0.0469], ["N", "4c", 0.4974, 0.25, 0.8946], ["H", "4c", 0.3751, 0.25, 0.6157], ["H", "8d", 0.0777, 0.0789, 0.7212], ["H", "8d", 0.1028, 0.6197, -0.0115], ["H", "8d", 0.1755, 0.0778, 0.8379]], "relaxed_in": "r²SCAN+rVV10", "starting_structure": "a measured one from the Crystallography Open Database", "slab": {"atoms": 320, "thickness_A": 24.0, "surface_cell": {"a": 9.6, "b": 12.01, "gamma": 90.0}}}, "values": {"surface_energy_J_per_m2": 0.36, "ionisation_energy_eV": 6.71, "electron_affinity_eV": 1.4, "ionisation_energy_hse06_eV": 7.21, "electron_affinity_hse06_eV": 0.85, "gap_at_face_eV": 5.11, "filled_surface_states_above_valence_top_eV": 0.2, "tensile_surface_stress_averaged_over_directions_N_per_m": 0.1, "outer_atoms_move_out_from_slab_middle_A": {"H": {"least": -1.33, "greatest": 0.0}}}, "ground_state": {"method": "r²SCAN+rVV10", "program": "dft", "energy_above_hull_meV_per_atom": 155, "magnetic_order": "none"}, "notes_on_the_results": {"notes": ["Relaxing moves H atoms by up to 2.2 Å, so the values are of a face that has rearranged, and may no longer end as it was cut.", "Hydrogen atoms well under the face turn as it relaxes, so a thicker slab may have a lower surface energy, and a thinner slab gives 0.36 J/m².", "Another cut of this face gives 0.3 J/m².", "The remaining notes are on the crystal's structure and ground state.", "Its volume ends 7% smaller than in the measured structure from which it began. The calculation leaves out thermal and zero-point expansion."]}, "run_times": {"this_property": ["The learned potential PET-OMat, first guess at the structure, which DFT may not use (64 atoms): 9 s on 4 vCPUs (Intel Xeon).", "The learned potential PET-OMat, screening and relaxations of candidate slabs, 5 runs: from 11 s (at most 128 atoms) to 27 min (at most 200 atoms, 7 faces) on 16 vCPUs (Intel Xeon), summing to 62 min.", "r²SCAN+rVV10 relaxation in a fixed cell, 8 runs (cell with vacuum): from 73 s (192 atoms, 6 k-points, 6 steps) to 8.4 min (320 atoms, 4 k-points, 14 steps) on 16 vCPUs, summing to 28 min.", "r²SCAN+rVV10 single point, 15 runs: from 5 s (64 atoms, 30 k-points) to 3.2 min (320 atoms, 6 k-points, cell with vacuum) on 16 vCPUs, summing to 12 min.", "r²SCAN+rVV10 single point with band energies, 5 runs: from 10 s (64 atoms, 18 k-points, bands at 1 k-point) to 5.3 min (320 atoms, 6 k-points, bands at 14 k-points, cell with vacuum) on 16 vCPUs (Intel Xeon), summing to 13 min.", "r²SCAN+rVV10 single point with band energies (64 atoms, 8 k-points, bands at 1 k-point): 16 s on 4 vCPUs (Intel Xeon).", "HSE06 single point with band energies (64 atoms, 8 k-points, bands at 3 k-points): 23 s on 16 vCPUs (Intel Xeon).", "HSE06 single point, 4 runs (2 k-points, cell with vacuum): from 40 s (128 atoms) to 4.4 min (192 atoms) on 16 vCPUs, summing to 9.2 min.", "Together these used 33 vCPU-hours.", "These runs were for 4 cuts of its faces together."]}}